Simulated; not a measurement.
{"formula": "CoPt2O6", "space_group": "P-31m", "property": "relaxed structure and formation energy", "method": {"name": "r²SCAN+U (U = 2.3 eV on Co)", "program": "our DFT code", "known_error": "On oxides and halides with a U in our tests, it missed measured formation enthalpies by 0.03 eV per atom and volumes by 1% on average. Its competing phases and elements may have used one too. Put on one zero, their energies agreed within 0.13 meV per atom in nine of ten, but about one magnetic run in fifty ended in another state."}, "notes": ["A learned potential took the relaxation's first steps, and DFT finished it. No distortion of lower symmetry was looked for, except any that an order of spins or orbitals brings, so the crystal may be unstable against one.", "The values with spin–orbit coupling rest on a further run, with no atom moved and the spins started along c. All the others leave it out. In our tests on six compounds, our DFT code and VASP differed by 0.01 eV per atom on average in the coupling's effect on the formation energy.", "The hull is built from a list of measured and predicted phases of these elements, in the same method. Most of those were relaxed by a learned potential and then loosely by DFT, which in a few left the potential's cell as it was.", "The energies of the metals with a U, and of O₂, F₂ and Cl₂, each have a shift that is fitted to measured formation enthalpies.", "The formation energy is relative to Co's fitted energy, fcc Pt and O₂'s fitted energy.", "Our list of phases has no other structure of this formula, so none was compared.", "r²SCAN+U can choose the wrong magnetic order, or give one to a crystal that really has none."], "caution": "Some of these results are doubtful; see the notes after them.", "structure": {"cell": {"a": 5.16, "c": 4.184}, "sites": [["Co", "1a", 0, 0, 0], ["Pt", "2d", "1/3", "2/3", 0.5], ["O", "6k", 0.3447, 0, 0.2519]], "relaxed_in": "r²SCAN+U (U = 2.3 eV on Co)", "before_relaxation": {"source": "a calculated one from the Alexandria database", "space_group": "P-31m", "cell": {"a": 5.218, "c": 4.248}, "sites": [["Co", "1a", 0, 0, 0], ["Pt", "2d", "1/3", "2/3", 0.5], ["O", "6k", 0.3444, 0, 0.2509]]}}, "values": {"formation_energy_eV_per_atom": -0.723, "energy_above_hull_meV_per_atom": 99, "band_gap_eV": 0.0, "states_at_fermi_level_per_eV_per_atom": 0.19, "unenhanced_sommerfeld_coefficient_mJ_per_K2_per_mol_of_atoms": 0.44, "density_g_per_cm3": 9.38, "volume_Å3_per_atom": 10.72, "magnetic_order": "ferromagnetic", "kind_of_order_is_decided_in_this_method": true, "net_moment_μB_per_formula_unit": 5.0, "formation_energy_with_spin_orbit_eV_per_atom": -0.746, "band_gap_with_spin_orbit_eV": 0.0, "states_at_fermi_level_with_spin_orbit_per_eV_per_atom": 0.28, "dimensions_of_bonding": 3, "is_polar": false, "nearest_neighbours_Å": {"Pt–O": 1.98, "Co–O": 2.07}, "neighbours": {"Co": "6 O at 2.07 Å [CoO₆ octahedron, angles 84 to 96°]", "Pt": "6 O at 1.98 Å [PtO₆ octahedron, angles 83 to 95°]", "O": "2 Pt at 1.98 Å and 1 Co at 2.07 Å"}, "shortest_distances_of_other_pairs_Å": {"Pt–Pt": 2.98, "Co–Pt": 3.64}, "lowest_mixture_of_other_formulas": [{"formula": "PtO2", "space_group": "Pnnm", "share_of_atoms": 0.667, "formation_energy_eV_per_atom": -0.724, "structure_is_from": "the Materials Project"}, {"formula": "Co3O4", "space_group": "Fd-3m", "share_of_atoms": 0.259, "formation_energy_eV_per_atom": -1.309, "structure_is_from": "the Materials Project"}, {"formula": "O2", "share_of_atoms": 0.074}], "energy_above_that_mixture_meV_per_atom": 99}, "notes_on_the_results": {"notes": ["The states at the Fermi level are averaged over about 0.1 eV. Its bands overlap so little that this average may be what gives it most of them, so they and the Sommerfeld coefficient are only rough.", "Through its 6 O, Co shares corners with 12 Pt. Through its 6 O, Pt shares edges with 3 Pt, and corners with 6 Co.", "Occupations of the d shells' natural orbitals, out of 1 for each spin, with U = 2.3 eV on Co: Co, majority 1.00 × 3, 0.99 × 2 and minority 0.90 × 2, 0.14 × 2, 0.08.", "The electrons with a U may settle in several states, and this is the lowest that a search found in this cell.", "It has no gap, as the valence and conduction bands overlap, by at least 0.12 eV.", "With spin–orbit coupling it has no gap, as the valence and conduction bands, of both spins together, overlap by at least 0.03 eV. Without it there is none, as they overlap by at least 0.12 eV. The two overlaps come from different k-points, so a change in them needn't all be the coupling's.", "The crystal comes out as a metal with its U, which suits insulators: a U favours moments, and an order of charges or orbitals that would open a gap can be missed."]}, "run_times": {"relaxation_and_ground_state": ["The learned potential PET-OMat, first guess at the structure, which DFT may not use (9 atoms): 10 s on 4 vCPUs (AMD EPYC).", "Our DFT code, r²SCAN+U single point, 11 runs (9 atoms): from 7 s (80 k-points, spin-polarised, light settings) to 19 s (324 k-points, spin-polarised, light settings) on 4 vCPUs (AMD EPYC), summing to 2.4 min.", "Our DFT code, r²SCAN+U single point, 9 runs (spin-polarised): from 10 s (18 atoms, 196 k-points, light settings) to 71 s (18 atoms, 162 k-points, light settings) on 16 vCPUs (AMD EPYC), summing to 3.4 min.", "Our DFT code, r²SCAN+U search for the lowest filling of the orbitals, 2 runs (9 atoms, 36 k-points, spin-polarised, light settings): 8 to 22 s each on 4 vCPUs (AMD EPYC).", "Our DFT code, r²SCAN+U relaxation, 2 runs (spin-polarised): 19 s (9 atoms, 576 k-points, 7 steps) and 21 s (18 atoms, 245 k-points, 6 steps) on 16 vCPUs (AMD EPYC).", "Our DFT code, r²SCAN+U single point with band energies, 6 runs (9 atoms, 1,200 k-points, spin-polarised): from 9 s (bands at 19 k-points) to 29 s (bands at 301 k-points) on 16 vCPUs, summing to 1.7 min.", "Our DFT code, r²SCAN+U single point with density of states (9 atoms, 252 k-points, 2,016-point k-mesh for the density of states, spin-polarised): 10 s on 16 vCPUs (AMD EPYC).", "Our DFT code, r²SCAN+U+SOC single point with density of states (9 atoms, 252 k-points, 2,016-point k-mesh for the density of states): 65 s on 16 vCPUs (AMD EPYC).", "Our DFT code, r²SCAN+U+SOC single point with band energies (9 atoms, 252 k-points, bands at 18 k-points): 36 s on 16 vCPUs (AMD EPYC).", "Together these used 2.2 vCPU-hours."]}}